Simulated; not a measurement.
{"material": "amorphous Sb₃₁Se₆₉", "family": "infrared chalcogenide glasses", "design": {"base": "Se", "second": "Sb", "second_percent": 31, "third": null, "third_percent": 0, "fourth": null, "fourth_percent": 0}, "nominal_atomic_percent": {"Sb": 31.0, "Se": 69.0}, "method": "One cell of this glass. A learned potential (a NEP) made a melt of about 100 atoms at 1400 K. The DFT code then cooled it on r²SCAN+rVV10's own forces, from 1200 to 300 K at 14 K/ps under 0.3 GPa, at Γ, with large-core PAW datasets, a cutoff of 300 eV, a smearing of 0.15 eV, steps of 10 fs and a loose convergence of the electrons. It then relaxed the atoms and the volume at 0 K, with its usual datasets. One cell's values scatter about the glass's. The load was chosen to bring six trial glasses near their measured densities when a learned potential cooled them. So fast a quench leaves more disorder than a real glass has, and the composition may really crystallise or unmix. The DFT code calculated the cells in r²SCAN+rVV10 at Γ, without spin. A cell counts as relaxed if no force is over 0.15 eV/Å. A learned potential proposes how the ions follow a strain or a field, and directions in which it slides are pinned. That can leave one cell's modulus a fifth too high. The moduli are Voigt's averages, an upper bound. Neighbours are counted within 0.4 Å of the sum of their covalent radii but not across four-membered rings, and their means are over the atoms. The mean bond length averages each kind of bond's median. The formation energy is from the elements' crystals, in the same build and at the same cutoff but on their own k-meshes, with no correction. The electrons' responses are plain r²SCAN's. ε∞ and the Born charges are by perturbation theory, on a shifted 2×2×2 mesh. The spectrum is the DFT code's, of independent electrons on a 2×2×2 mesh, with the empty bands raised by HSE06's shift. Tauc's line is fitted where α is 100,000 to 400,000 per cm. The index is at 1550 nm, from that spectrum alone. The index leaves out the defects' absorption, below the Tauc gap or under 0.25 eV in r²SCAN. From that cut up to the foot of the range of Tauc's fit, or to 0.2 eV above the cut if that is higher, ε₂ is capped by a curve of Tauc's form, (1 − cut/E)², which is scaled to meet the spectrum there, so that ε₂ falls to zero with no step. That shape is a choice. The cut, and the share of ε₂ that the cap keeps, are the whole glass's. A nearly gapless cell's index can be a fifth from the others'. In plain r²SCAN this cell's gap is 1.23 eV at Γ, but 1.13 eV on the spectrum's mesh, so a gap at Γ overstates its band gap.", "check_against_measurements": "None of these values has been checked against measurements.", "atoms_in_the_cell": {"Sb": 30, "Se": 67}, "density_g_per_cm3": 4.923, "youngs_modulus_gpa": null, "mean_coordination": 2.371, "mean_bond_length_angstrom": 2.573, "formation_energy_ev_per_atom": -0.122, "static_dielectric_constant": 22.258, "refractive_index": 3.031, "tauc_gap_ev": 1.481, "bulk_modulus_gpa": null, "shear_modulus_gpa": null, "electronic_dielectric_constant": 9.255, "hse06_gap_between_levels_at_gamma_ev": 1.625, "failures": [], "structure_relaxed_by_dft": {"cubic_cell_side_angstrom": 14.449, "positions_angstrom": {"Sb": [[4.722, 1.756, 1.132], [13.124, 5.173, 9.215], [7.375, 12.862, 9.909], [2.956, 8.539, 9.623], [5.003, 2.708, 10.356], [6.343, 6.053, 12.691], [5.922, 9.873, 11.728], [9.827, 5.106, 13.972], [11.005, 12.019, 9.988], [11.676, 1.571, 4.606], [2.112, 4.079, 7.475], [6.467, 1.864, 6.515], [8.344, 2.865, 2.1], [2.45, 13.88, 9.644], [4.592, 10.86, 3.018], [3.38, 8.305, 14.306], [11.304, 12.374, 5.815], [12.186, 11.408, 1.528], [5.722, 5.716, 7.304], [8.615, 7.665, 5.089], [4.212, 6.485, 3.572], [8.118, 11.03, 0.804], [12.974, 5.749, 5.308], [14.411, 10.689, 11.101], [8.707, 8.743, 8.661], [13.746, 9.295, 5.477], [13.541, 14.282, 7.911], [9.904, 1.015, 13.474], [0.976, 5.894, 1.229], [10.032, 3.315, 8.236]], "Se": [[3.067, 5.146, 0.063], [8.989, 11.877, 11.689], [6.472, 0.556, 12.747], [11.616, 1.362, 11.553], [2.344, 8.0, 2.302], [9.503, 11.2, 8.009], [9.714, 3.601, 4.28], [6.532, 14.36, 0.571], [1.546, 0.564, 7.46], [8.46, 3.139, 12.932], [3.514, 7.615, 5.852], [3.303, 10.198, 11.623], [10.714, 4.961, 10.126], [8.686, 0.367, 6.908], [8.767, 6.917, 12.494], [0.018, 3.647, 4.648], [0.796, 9.71, 8.846], [8.093, 5.352, 1.44], [12.356, 0.808, 2.232], [2.989, 0.452, 2.534], [13.312, 13.861, 4.838], [1.179, 10.574, 4.193], [12.876, 6.599, 12.086], [1.784, 12.347, 5.636], [14.252, 3.005, 10.101], [13.173, 12.252, 13.682], [5.926, 7.908, 14.44], [7.154, 3.949, 8.716], [3.615, 4.826, 9.507], [11.996, 9.773, 10.732], [10.26, 1.044, 9.653], [11.628, 2.328, 0.555], [13.548, 7.546, 3.501], [5.047, 0.904, 8.494], [5.307, 14.389, 4.989], [7.024, 11.807, 3.005], [5.437, 13.166, 11.677], [12.649, 3.354, 7.328], [14.336, 13.492, 10.434], [10.918, 5.585, 3.635], [9.362, 8.924, 1.707], [9.974, 12.753, 1.499], [13.219, 4.522, 13.265], [7.033, 8.962, 6.728], [11.49, 10.179, 4.47], [1.595, 6.628, 6.852], [2.018, 13.683, 13.633], [4.195, 3.956, 5.949], [4.086, 10.828, 0.464], [3.489, 11.664, 7.082], [9.277, 0.326, 4.604], [5.562, 12.316, 6.017], [7.007, 5.576, 4.996], [5.958, 2.823, 3.17], [5.779, 8.579, 3.485], [0.957, 11.732, 14.416], [13.14, 11.695, 7.544], [1.677, 4.14, 2.992], [1.455, 0.855, 0.759], [0.631, 3.521, 12.26], [11.185, 9.325, 0.293], [10.126, 7.121, 7.135], [1.888, 6.642, 11.119], [2.779, 1.462, 11.23], [5.844, 7.494, 10.582], [6.062, 10.716, 9.264], [0.363, 7.901, 12.496]]}}, "notes_on_the_results": {"why_null": "Values of youngs_modulus_gpa, bulk_modulus_gpa and shear_modulus_gpa that aren't known to be sound are left out."}, "run_times": ["melt and quench on a learned NEP in LAMMPS, and an anneal on PET-MAD-S 1.6, of which only 4 hot melts are used here, 6 runs (97 to 103 atoms): 1,080 to 1,459 s each on 4 vCPUs (AMD EPYC).", "r²SCAN+rVV10 dynamics in the DFT code, for one of a quench's four stages, 16 runs (97 to 103 atoms): 147 to 238 s each on one H200.", "r²SCAN+rVV10 relaxation, 4 runs (97 to 103 atoms): 116 to 323 s each on 8 vCPUs (AMD EPYC, Intel Xeon).", "r²SCAN optical spectrum and HSE06 levels in the DFT code, 4 runs (97 to 103 atoms): 167 to 558 s each on 16 vCPUs (AMD EPYC, Intel Xeon).", "r²SCAN+rVV10 elastic constants in the DFT code, with the ions' moves proposed by the learned potential PET-MAD-S 1.6, 4 runs (97 to 103 atoms): 230 to 693 s each on 16 vCPUs (AMD EPYC, Intel Xeon).", "r²SCAN response to a field in the DFT code, 4 runs (97 to 103 atoms): 470 to 1,224 s each on 16 vCPUs (AMD EPYC, Intel Xeon).", "r²SCAN+rVV10 force constants in the DFT code, along moves proposed by the learned potential PET-MAD-S 1.6, 4 runs (97 to 103 atoms): 165 to 229 s each on 16 vCPUs (AMD EPYC, Intel Xeon)."]}